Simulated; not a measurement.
{"formula": "Ca10V6O25", "space_group": "P-6", "property": "effective masses", "method": {"name": "r²SCAN without spin–orbit coupling or phonons, as the bare bands' conductivity masses, averaged over each edge's carriers at 300 K", "program": "The DFT code and BoltzTraP2 26.3.1"}, "notes": ["A carrier's mass is the harmonic mean over directions.", "The distance to the next band is the least at one k-point, among the states within 0.1 eV of the edge.", "A density-of-states mass gives the effective density of states at 300 K, and can lie under the conductivity mass where a band isn't parabolic.", "Values are capped at 50 mₑ. A heavier mass is only rough, and the interpolation's noise can make it far too light.", "The remaining notes are on the crystal's structure and ground state.", "In our tests on thirteen oxides of pentavalent V, the gap in r²SCAN was from 13% narrower than the measured one to 30% wider, and more often wider."], "caution": "Some of these results are doubtful; see the notes after them.", "structure": {"cell": {"a": 9.943, "c": 6.86}, "sites": [["Ca", "2g", 0, 0, 0.2448], ["Ca", "2h", "1/3", "2/3", 0.2513], ["Ca", "3j", 0.459, 0.1013, 0], ["Ca", "3k", 0.3834, 0.3233, 0.5], ["V", "3j", 0.0863, 0.7201, 0], ["V", "3k", 0.0263, 0.3045, 0.5], ["O", "1e", "2/3", "1/3", 0], ["O", "3j", 0.0243, 0.8506, 0], ["O", "3j", 0.19, 0.4749, 0], ["O", "3k", 0.076, 0.8802, 0.5], ["O", "3k", 0.1581, 0.4982, 0.5], ["O", "6l", 0.0216, 0.6003, 0.1979], ["O", "6l", 0.3436, 0.097, 0.3069]], "relaxed_in": "r²SCAN", "starting_structure": "a calculated one from the Alexandria database"}, "values": {"electron_mass_mₑ": 26, "electron_masses_by_direction_mₑ": {"in the ab plane": "over 50", "along c": 11}, "electron_density_of_states_mass_mₑ": 14, "effective_density_of_conduction_states_at_300_K_per_cm3": 1.3e+21, "conduction_bottom_at": "A", "distance_to_the_next_conduction_band_eV": 0.02, "hole_mass_mₑ": 34, "hole_masses_by_direction_mₑ": {"in the ab plane": "over 50", "along c": 12}, "hole_density_of_states_mass_mₑ": 15, "effective_density_of_valence_states_at_300_K_per_cm3": 1.4e+21, "valence_top_at": "K", "distance_to_the_next_valence_band_eV": 0.18}, "ground_state": {"method": "r²SCAN", "program": "dft", "energy_above_hull_meV_per_atom": 0, "magnetic_order": "none"}, "notes_on_the_results": {"notes": ["Electrons, whose edge lies at A: 75 mₑ in the ab plane and 11.2 along c, with a harmonic mean of 25.9. Their density-of-states mass, with all bands and valleys, is 13.6 mₑ. At the edge's own wavevector, the next band lies 0.11 eV higher. Among the states within 0.1 eV of the edge, that vertical distance falls to about 0.02 eV.", "Holes, whose edge lies at K: 1200 mₑ in the ab plane and 11.5 along c, with a harmonic mean of 33.9. Their density-of-states mass, with all bands and valleys, is 14.7 mₑ. At the edge's own wavevector, the next band lies 0.29 eV lower. Among the states within 0.1 eV of the edge, that vertical distance falls to about 0.18 eV.", "The remaining notes are on the crystal's structure and ground state.", "Learned potentials relaxed some other structures of this formula and put them higher, and DFT didn't calculate them, so one may still be lower."], "on_the_method": {"known_error": "We have no test on bands as narrow as its electrons' and holes', whose masses depend strongly on the functional, and whose real carriers often hop as small polarons."}}, "run_times": {"this_property": ["r²SCAN single point with band energies, 4 runs (41 atoms, 36 k-points): from 41 s (bands at 20 k-points) to 3.5 min (bands at 320 k-points) on 16 vCPUs, summing to 8.6 min.", "BoltzTraP2, band interpolation and Boltzmann transport (41 atoms, 15 bands, 32 irreducible k-points): 4 s on 4 vCPUs (AMD EPYC).", "Together these used 2.3 vCPU-hours."]}}